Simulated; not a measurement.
{"formula": "Al2Ge2O7", "space_group": "C2/c", "property": "point defect", "of": {"defect": "Si on Al's site"}, "method": {"name": "r²SCAN supercell at one k-point, searched from several starting structures in PBEsol, corrected for its size, and set against HSE06's band edges", "program": "VASP 6.6.1, with our DFT code for the band edges and the permittivity, and pydefect 0.10.1 for the correction", "known_error": "Twenty donors' levels were 0.15 eV from measured ones on average, but the seven deeper than 0.1 eV were 0.4 off and the worst 1.4; formation energies were 0.5 eV off for Schottky and Frenkel pairs, nearly all in halides, and a like calculation of neutral oxygen vacancies was 0.8 eV off."}, "notes": ["Charges from +1 to −1 were calculated, in a supercell of 88 atoms whose images lie 9.8 Å apart. There, at one mean-value k-point, away from Γ, VASP relaxed nine defect structures with PBEsol, and then, with r²SCAN, the best at each charge that the defect held. A relaxation stops, often at its first step in the second functional, once it is predicted to gain under 4 meV more in the first or 8 meV in the second, and that gain is counted. One that runs out of steps may have up to 50 meV left. The size correction (after Kumagai and Oba) uses a static permittivity of 6.1 to 9.1 by axis.", "The remaining notes are on the crystal's structure and ground state.", "The gap in r²SCAN is typically 20 to 30% too narrow, by our tests."], "caution": "Some of these results are doubtful; see the notes after them.", "structure": {"cell": {"a": 7.159, "b": 7.742, "c": 9.716, "beta": 110.5}, "sites": [["Al", "8f", 0.1706, 0.0769, 0.4788], ["Ge", "8f", 0.2406, 0.2518, 0.7945], ["O", "4e", 0, 0.6657, 0.25], ["O", "8f", 0.1008, 0.0831, 0.1026], ["O", "8f", 0.2111, 0.2723, 0.3714], ["O", "8f", 0.2135, 0.4314, 0.1016]], "relaxed_in": "r²SCAN", "starting_structure": "a measured one from the Crystallography Open Database"}, "values": {"host_band_gap_eV": 5.62, "stable_charges": null, "transition_levels": [{"charges": "+1/0", "above_valence_band_eV": null, "below_conduction_band_eV": null}, {"charges": "0/-1", "above_valence_band_eV": null, "below_conduction_band_eV": null}], "formation_energy_with_fermi_level_at_valence_band_top_eV": {"+1": -2.33, "0": null, "-1": 7.65}, "formation_energy_with_fermi_level_in_mid_gap_eV": 0.48, "growth_for_these_energies": {"favours_the_defect": "most", "chemical_potentials_from_elements_at_0_K_eV": {"Si": -3.61, "Al": -4.23}, "in_equilibrium_with": ["the phases into which the crystal would decompose, in its place", "elemental Ge", "solid GeO₂ from the Materials Project", "solid SiO₂ from the Materials Project"]}, "unpaired_electrons": {"+1": 0, "0": 1, "-1": 0}}, "ground_state": {"method": "r²SCAN", "program": "our DFT code", "energy_above_hull_meV_per_atom": 28, "magnetic_order": "none"}, "notes_on_the_results": {"notes": ["Aligned by the mean electrostatic potential, HSE06's valence-band top lies 0.86 eV below r²SCAN's, and its conduction-band bottom 0.30 eV above r²SCAN's, whose gap is 4.46 eV with the supercell's settings. Unless it is said below, a deep level stays put while those edges move, so its depth changes by that edge's shift.", "The charges' crossing (+1/−1) lies 4.99 eV above the valence-band top.", "At a charge of +1, it has 5 O at 1.64 to 1.83 Å, where Al had 5 O at 1.74 to 1.92 Å. At a charge of −1, it has 5 O at 1.61 to 1.86 Å, where Al had 5 O at 1.74 to 1.92 Å, and one O atom has moved 1.3 Å away from the defect's site. At a charge of 0 the defect has the localised electron. 37% of its orbital is on one Ge, with 49% in all on three O nearby. The Ge's 4 bonds to O, of 1.74 to 1.78 Å, lengthen by between 0.09 and 0.20 Å. At one O, the angle between its two bonds closes from 137° to 115°.", "These energies put the crystal 28 meV per atom above its competing phases of other formulas, which is within the functional's error, so it is taken as level with them, which narrows the chemical potentials' range or fixes them.", "The following capture's numbers are only for information, and aren't settled, since the energy of one of its two charges isn't. At a charge of 0 the defect can capture a hole from the valence-band top, which frees 4.68 eV. The atoms then move, by 3.4 amu^½ Å in mass-weighted distance, and give 2.07 eV to phonons, so the emission peaks at 2.60 eV. Of that relaxation, 0.36 eV is the correction for the cell's size, mostly for the ions' polarisation beyond it. The motion and its forces are only those within the cell. By the forces that set off that motion, the phonons' mean energy is 67 meV, and so the Huang–Rhys factor is 31. That makes the band 0.88 eV wide at half its height in the cold, and 0.95 eV at 300 K. The two states' parabolas cross 0.82 eV up, which is the classical barrier to capture without light. Any error in HSE06's gap passes into these energies.", "At a charge of −1 the extra electrons spread widely from each of the search's usual starting structures that settled in PBEsol, whose conduction band lies too low. So four distorted starting structures were relaxed again at a k-point where that band lies 0.83 eV higher. The lowest structure that kept those electrons localised was relaxed in r²SCAN at the usual k-point, and kept them there too.", "At a charge of 0 the electron is loosely trapped. In our tests such ones came out up to 1.1 eV deeper than in HSE06, so that charge's energy and levels aren't settled.", "These numbers aren't settled, and are only for information. The charges that came out stable are +1, 0 and −1. With the Fermi level at the valence-band top, the formation energy came out at 2.35 eV at a charge of 0. A localised carrier's energy is from an orbital of the distorted cell without it, and moves with its band edge from r²SCAN to HSE06. Counted from the valence-band top, the runs put the level (+1/0) at 4.68 eV and the level (0/−1) at 5.30 eV.", "O₂ is taken as no richer than at 1000 K and 1 bar, and all else is at 0 K. With the Fermi level less than 2.33 eV above the valence-band top its energy is below zero, so it would form until it had pushed the Fermi level back.", "Only the nearest neighbours are listed, so longer bonds may be left out. HSE06 often makes so wide a gap too narrow, by a few tenths of an eV or, in the widest, by over 2 eV, so levels may lie further from one edge or both than is given, and one just inside the true gap may be missed. The edges' error also passes into the formation energies of charged states, and of those with a shallow or localised carrier."]}, "run_times": {"this_property": ["Our DFT code, r²SCAN single point (22 atoms, 45 k-points): 7 s on 4 vCPUs (AMD EPYC 9R45).", "Our DFT code, HSE06 single point with band energies (22 atoms, 30 k-points, bands at 1 k-point): 48 s on 16 vCPUs (AMD EPYC).", "Our DFT code, r²SCAN single point with band energies (22 atoms, 75 k-points, bands at 4 k-points): 14 s on 4 vCPUs (AMD EPYC).", "Our DFT code, r²SCAN DFPT Γ-point phonons, permittivity and Born charges with their ground state (22 atoms, 45 k-points, further k-points of its own for the field's response): 35 s on 16 vCPUs (AMD EPYC).", "pydefect, finite-size charge corrections, 16 runs: 2 to 3 s each on 4 vCPUs, summing to 35 s.", "Its runs, timed or not, include those on the perfect crystal, and any on an element, but not those behind its hull of competing phases."]}}